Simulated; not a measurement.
{"case": "Si in place of Ga at the interface of Pd(001) on GaAs(001)", "method": "The results below are calculated by density functional theory, and not measured. Each follows the name of its functional. The learned potential PET-MAD relaxed 66 starting structures. From its lowest and displacements of the best, r²SCAN in our DFT code (PAW, 500 eV, Gaussian smearing of 0.1 eV) relaxed 13 to 0.02 eV/Å on a shifted 3×3 k-mesh, and gave the listed sites' values on 5×5. The slab has a dipole correction. Its two ends are held, at the distance that PET-MAD's relaxation or else the clean cell gave, unless r²SCAN's stress across it was over 0.3 GPa and so reset that. HSE06, also in our DFT code, ran on the whole cell at r²SCAN's structures. Its value is its difference from r²SCAN on 2×2, added to r²SCAN's. Taking that on 2×2 with another shift instead moves the energies and shifts that are given by up to 0.04 eV. For 3 of HSE06's sites our DFT code warned that a state with a gap or unpaired electrons might lie lower, which wasn't pursued. Band edges are the bulk crystal's in the same functional, placed in the cell by the potential at its atoms. For the lower density, only each region's lowest site, and any undistorted rival of a distorted one, were relaxed again by r²SCAN in a wider cell, with spin where they had it and values on 3×3. The meshes leave a change of under about 0.03 eV between the densities unresolved. A site has spin only where a moment is given. Nothing has spin–orbit coupling.", "check_against_measurements": "Too few measurements were found to check this method on compounds: r²SCAN missed 5 measured shifts of the barrier, all but one by hydrogen at an unknown density, by 0.06 eV (root mean square), against 0.14 eV for guessing no change. At contacts on Si and Ge the same method failed its checks of both segregation energies and shifts. No measurement tested a segregation or partition energy at a contact on a compound, which site is lowest, the barriers themselves, or any value in HSE06 or at the lower density.", "numerical_checks": "In 24 cases at contacts, r²SCAN single points in VASP came within 0.08 eV of our DFT code's for one segregation energy each and any shift, and a finer k-mesh moved those by up to 0.04 eV. A longer search found no lower site for that energy but for a form of Se in Si that only a dense sheet can take. A slab thinner by a fifth moved four dopants' energies at one contact by up to 0.07 eV from the semiconductor's interior and 0.13 eV from the metal's.", "limits": "This is one ordered interface at 0 K, with one dopant atom in each cell. It has no steps, dislocations, vacancies, clusters or second phases, which can dominate a real sample, and nothing tests whether so much of the dopant would dissolve.", "interface": "Calculated figures here are r²SCAN's, unless another method is named. Pd (fcc, space group Fm-3m, with a = 3.91 Å before straining) is laid with its (001) face on GaAs(001), and its [1 0 0] direction along the semiconductor's [1 1 0]. The semiconductor has r²SCAN's own lattice, and the contact is strained to fit it, by +2.5% both along that direction and across it. This orientation was picked because it fits a small cell, and needn't be the one in which a real film grows. The GaAs ends in a plane of 4 Ga. The next plane has 8 Pd, and the one over it 8 Pd. The bonds from the semiconductor to the contact, up to 1.2 times the sum of the covalent radii, are 16 Ga–Pd of 2.49 to 2.51 Å and 2 As–Pd of 2.73 Å. The slab has 30 Å of the semiconductor under 15 Å of the contact. The contact's far face is held on the strained crystal's sites, and is bare. The clean slab is calculated without spin, though r²SCAN would give the contact moments of up to 0.5 μB an atom, which the real metal lacks. Hydrogen closes 6 of the 8 bonds of the semiconductor's far face, and lone pairs fill the rest. The learned potential PET-MAD searched over where each crystal ends and how the two lie, with single atoms of Pd added or removed, and r²SCAN relaxed 3 of its lowest structures. The lowest that stayed abrupt was taken, with chemical potentials in the middle of their range. Short anneals with that potential then found no lower arrangement of the same atoms. The search may have missed a lower structure, and kept only abrupt ones, so any mixing or further reaction of the two crystals is left out. The structure wasn't compared with a measured one.", "definitions": "The segregation energy is that of the cell with Si on the lowest site found at the interface, less that with it on the lowest found in one side's interior, both in place of Ga. It is negative where the dopant prefers the interface, which reaches from about 3.9 Å under the boundary to 3.6 Å over it. The boundary is the height at which GaAs, below, meets Pd. The energies in sites count from that lowest site at the interface. Every cell is neutral and has one dopant, so in an interior too the dopants form a sheet. Its carriers can pass to the other side, 1 to 2 nm away, so that reference isn't a bulk crystal's at a set Fermi level. The shift is the doped cell's barrier for electrons less the clean cell's, from the electrostatic potential at the deep atoms of each side, so that it includes any band bending in the first 1 to 2 nm. The barrier for holes changes by as much the other way. A barrier lies between the Fermi level and a band edge of bulk GaAs, and is negative where the Fermi level is in that band. It wasn't tried in place of As or Pd or as an interstitial, where it may lie lower.", "warnings": ["HSE06 had a coarse k-mesh here, on which other contacts' shifts were up to about 0.1 eV off.", "Inside GaAs the dopant trades some charge with Pd, which lowers that reference by an amount that depends on its depth and density.", "Some of these results are doubtful; see the notes after them."], "dopant_density_in_1e14_per_cm2": 1.56, "segregation_energy_eV": {"from the interior of GaAs": {"r2SCAN": -1.79, "HSE06": -1.89}}, "electron_barrier_shift_eV": {"r2SCAN": -0.09, "HSE06": -0.08}, "lowest_site_at_the_interface": {"relaxed_in": "r2SCAN", "place": "the first atomic layer of GaAs", "sort": "in place of Ga", "height_over_the_boundary_A": -0.6, "neighbours": "4 Pd at 2.35 to 2.39 Å and 2 As at 2.47 to 2.50 Å", "replaces_atom": 82}, "barriers_eV": {"r2SCAN": {"clean": {"for electrons": 0.55, "for holes": 0.41}, "doped": {"for electrons": 0.46, "for holes": 0.5}}, "HSE06": {"clean": {"for electrons": 0.79, "for holes": 0.56}, "doped": {"for electrons": 0.71, "for holes": 0.64}}}, "at_a_lower_density_in_r2SCAN": {"dopant_density_in_1e14_per_cm2": 0.78, "segregation_energy_eV": {"from the interior of GaAs": -1.53}, "electron_barrier_shift_eV": -0.04, "neighbours_at_the_interface": "4 Pd at 2.35 to 2.40 Å and 2 As at 2.45 to 2.47 Å"}, "sites": [{"relaxed_in": "r2SCAN", "place": "the interior of GaAs", "sort": "in place of Ga", "height_over_the_boundary_A": -14.9, "neighbours": "4 As at 2.41 to 2.42 Å", "replaces_atom": 39, "counts_as_the_interface": false, "energy_eV": {"r2SCAN": 1.79, "HSE06": 1.89}, "raises_the_upper_ends_levels_against_the_lowers_by_eV": {"r2SCAN": 1.1}}, {"relaxed_in": "r2SCAN", "place": "the seventh atomic layer of GaAs", "sort": "in place of Ga", "height_over_the_boundary_A": -9.3, "neighbours": "4 As at 2.39 to 2.41 Å", "replaces_atom": 43, "counts_as_the_interface": false, "energy_eV": {"r2SCAN": 1.5}, "raises_the_upper_ends_levels_against_the_lowers_by_eV": {"r2SCAN": 1.05}}, {"relaxed_in": "r2SCAN", "place": "the third atomic layer of GaAs", "sort": "in place of Ga", "height_over_the_boundary_A": -3.8, "neighbours": "4 As at 2.37 to 2.40 Å", "replaces_atom": 100, "counts_as_the_interface": true, "energy_eV": {"r2SCAN": 0.88, "HSE06": 0.91}, "electron_barrier_shift_eV": {"r2SCAN": -0.37, "HSE06": -0.44}}, {"relaxed_in": "r2SCAN", "place": "the first atomic layer of GaAs", "sort": "in place of Ga", "height_over_the_boundary_A": -0.6, "neighbours": "4 Pd at 2.35 to 2.39 Å and 2 As at 2.47 to 2.50 Å", "replaces_atom": 82, "counts_as_the_interface": true, "energy_eV": {"r2SCAN": 0.0, "HSE06": 0.0}, "electron_barrier_shift_eV": {"r2SCAN": -0.09, "HSE06": -0.08}}], "change_in_an_electrons_potential_energy": {"about": "In r²SCAN, with the dopant on that lowest site: the median over the other atoms in slices of 4 Å, against the deep atoms of GaAs.", "height_over_the_boundary_A": [-30, -26, -22, -18, -14, -10, -6, -2, 2, 6, 9, 14], "eV": [0.0, 0.0, 0.0, 0.0, 0.0, 0.0, 0.0, 0.0, 0.09, 0.09, 0.09, 0.09]}, "structures": {"about": "Cartesian positions in Å, both relaxed in r²SCAN. The doped one has the lowest site at the interface, and began from PET-MAD's relaxed structure. Atoms count from 1.", "cell": [[8.0141, 0.0, 0.0], [0.0, 8.0141, 0.0], [0.0, 0.0, 60.3954]], "boundary_z": 38.11, "held_atoms": [1, 2, 8, 9, 15, 16, 22, 23, 29, 30, 31, 32, 33, 34, 123, 124, 129, 130, 135, 136, 141, 142, 147, 148, 153, 154, 159, 160, 165, 166], "clean": ["As 1.993 0.056 7.398", "Ga 4.170 4.029 9.005", "As 3.997 6.028 10.418", "Ga 6.000 1.987 11.835", "As 6.000 4.011 13.237", "Ga 8.012 0.005 14.670", "As 8.003 2.008 16.088", "As 1.992 3.876 7.787", "Ga 3.823 0.022 9.005", "As 3.997 2.021 10.418", "Ga 6.000 6.035 11.837", "As 6.000 0.005 13.268", "Ga 7.995 4.012 14.670", "As 8.003 6.015 16.088", "As 6.001 7.883 7.787", "Ga 7.829 4.029 9.005", "As 8.004 6.028 10.418", "Ga 1.993 2.028 11.837", "As 1.993 4.012 13.269", "Ga 3.988 0.005 14.670", "As 3.997 2.009 16.088", "As 6.000 4.062 7.398", "Ga 0.164 0.022 9.005", "As 8.004 2.021 10.418", "Ga 1.993 5.994 11.836", "As 1.993 0.004 13.238", "Ga 4.006 4.012 14.670", "As 3.997 6.016 16.088", "H 1.991 6.561 7.277", "H 1.995 4.652 6.500", "H 1.991 2.508 7.155", "H 6.002 6.514 7.157", "H 6.001 0.644 6.500", "H 6.000 2.554 7.277", "Ga 1.993 6.013 17.504", "As 1.993 0.005 18.920", "Ga 3.997 4.012 20.340", "As 3.995 6.015 21.758", "Ga 6.001 2.008 23.172", "As 6.001 4.011 24.589", "Ga 8.000 0.004 26.012", "As 7.997 2.008 27.430", "Ga 1.994 6.014 28.832", "As 1.994 0.004 30.244", "Ga 3.975 4.011 31.685", "Ga 1.993 2.011 17.505", "As 1.993 4.012 18.924", "Ga 3.995 0.005 20.340", "As 3.995 2.008 21.758", "Ga 6.001 6.015 23.173", "As 6.001 0.004 24.589", "Ga 7.999 4.011 26.012", "As 7.997 6.015 27.430", "Ga 1.994 2.008 28.832", "As 1.994 4.011 30.244", "Ga 3.975 0.004 31.685", "Ga 6.000 6.018 17.506", "As 6.000 0.005 18.926", "Ga 8.004 4.012 20.340", "As 8.006 6.015 21.758", "Ga 1.994 2.008 23.179", "As 1.994 4.011 24.599", "Ga 4.002 0.004 26.012", "As 4.005 2.008 27.430", "Ga 6.001 6.015 28.863", "As 6.001 0.004 30.288", "Ga 0.013 4.011 31.685", "Ga 6.000 2.006 17.506", "As 6.000 4.012 18.922", "Ga 8.006 0.005 20.340", "As 8.006 2.008 21.758", "Ga 1.994 6.015 23.179", "As 1.994 0.004 24.598", "Ga 4.002 4.011 26.012", "As 4.005 6.015 27.430", "Ga 6.001 2.008 28.863", "As 6.001 4.011 30.288", "Ga 0.013 0.004 31.685", "As 3.958 6.014 33.103", "Ga 6.001 2.007 34.446", "As 6.001 4.011 35.834", "Ga 7.901 0.003 37.393", "Pd 1.994 4.010 38.749", "Pd 0.041 4.011 40.828", "Pd 6.001 4.011 42.706", "Pd 7.985 2.007 38.900", "Pd 6.001 2.007 40.862", "Pd 3.982 2.007 42.709", "As 3.958 2.007 33.103", "Ga 6.001 6.014 34.446", "As 6.001 0.004 35.834", "Ga 7.901 4.011 37.393", "Pd 1.994 0.004 38.749", "Pd 0.041 0.004 40.828", "Pd 6.001 0.004 42.706", "Pd 7.985 6.014 38.901", "Pd 6.001 6.014 40.862", "Pd 3.982 6.014 42.709", "As 0.030 6.014 33.103", "Ga 1.994 2.007 34.602", "As 1.994 4.011 36.028", "Ga 4.101 0.003 37.393", "Pd 6.001 4.011 38.994", "Pd 3.948 4.011 40.828", "Pd 1.994 4.011 42.726", "Pd 4.018 2.007 38.900", "Pd 1.994 2.007 40.792", "Pd 0.006 2.007 42.709", "As 0.030 2.007 33.103", "Ga 1.994 6.014 34.602", "As 1.994 0.004 36.028", "Ga 4.101 4.011 37.393", "Pd 6.001 0.004 38.994", "Pd 3.948 0.004 40.828", "Pd 1.994 0.004 42.726", "Pd 4.018 6.014 38.901", "Pd 1.994 6.014 40.792", "Pd 0.006 6.014 42.709", "Pd 8.005 4.010 44.576", "Pd 6.001 4.010 46.434", "Pd 4.000 4.010 48.311", "Pd 1.995 4.010 50.174", "Pd 8.005 4.010 52.024", "Pd 6.000 4.010 53.895", "Pd 6.001 2.007 44.566", "Pd 4.003 2.007 46.442", "Pd 1.994 2.007 48.308", "Pd 8.005 2.006 50.171", "Pd 6.001 2.006 52.024", "Pd 3.997 2.006 53.895", "Pd 8.005 0.003 44.576", "Pd 6.001 0.003 46.434", "Pd 4.000 0.003 48.311", "Pd 1.995 0.003 50.174", "Pd 8.005 0.003 52.024", "Pd 6.000 0.003 53.895", "Pd 6.001 6.014 44.566", "Pd 4.003 6.014 46.442", "Pd 1.994 6.014 48.308", "Pd 8.005 6.014 50.171", "Pd 6.001 6.013 52.024", "Pd 3.997 6.013 53.895", "Pd 3.998 4.010 44.576", "Pd 1.994 4.010 46.443", "Pd 8.003 4.010 48.311", "Pd 6.002 4.010 50.176", "Pd 3.998 4.010 52.024", "Pd 1.993 4.010 53.895", "Pd 1.994 2.007 44.590", "Pd 8.000 2.007 46.442", "Pd 6.002 2.007 48.309", "Pd 3.998 2.006 50.171", "Pd 1.994 2.006 52.024", "Pd 8.004 2.006 53.895", "Pd 3.998 0.003 44.576", "Pd 1.994 0.003 46.443", "Pd 8.003 0.003 48.311", "Pd 6.002 0.003 50.176", "Pd 3.998 0.003 52.024", "Pd 1.993 0.003 53.895", "Pd 1.994 6.014 44.590", "Pd 8.000 6.014 46.442", "Pd 6.002 6.014 48.309", "Pd 3.998 6.014 50.171", "Pd 1.994 6.013 52.024", "Pd 8.004 6.013 53.895"], "doped": ["As 1.993 0.056 7.436", "Ga 4.170 4.029 9.042", "As 3.997 6.027 10.455", "Ga 6.001 1.987 11.872", "As 6.002 4.010 13.274", "Ga 8.014 0.005 14.707", "As 8.006 2.008 16.124", "As 1.992 3.876 7.824", "Ga 3.823 0.022 9.043", "As 3.997 2.021 10.455", "Ga 6.001 6.034 11.874", "As 6.002 0.004 13.305", "Ga 7.996 4.012 14.706", "As 8.006 6.015 16.124", "As 6.001 7.883 7.825", "Ga 7.829 4.029 9.043", "As 8.004 6.028 10.455", "Ga 1.994 2.027 11.874", "As 1.995 4.011 13.305", "Ga 3.989 0.005 14.706", "As 3.999 2.008 16.123", "As 6.000 4.062 7.436", "Ga 0.164 0.022 9.043", "As 8.005 2.021 10.455", "Ga 1.994 5.994 11.872", "As 1.994 0.003 13.274", "Ga 4.007 4.012 14.706", "As 4.000 6.015 16.123", "H 1.991 6.561 7.315", "H 1.995 4.652 6.538", "H 1.991 2.508 7.193", "H 6.002 6.514 7.195", "H 6.001 0.644 6.538", "H 6.000 2.554 7.315", "Ga 1.996 6.013 17.540", "As 1.997 0.005 18.955", "Ga 4.001 4.012 20.377", "As 4.000 6.016 21.794", "Ga 6.006 2.007 23.208", "As 6.006 4.012 24.623", "Ga 8.006 0.005 26.052", "As 8.004 2.012 27.468", "Ga 2.003 6.011 28.870", "As 2.001 0.005 30.274", "Ga 3.989 4.012 31.750", "Ga 1.996 2.011 17.540", "As 1.997 4.012 18.960", "Ga 3.998 0.005 20.376", "As 4.000 2.008 21.794", "Ga 6.006 6.016 23.208", "As 6.008 0.005 24.627", "Ga 8.005 4.012 26.046", "As 8.004 6.012 27.468", "Ga 2.003 2.013 28.870", "As 2.011 4.012 30.291", "Ga 3.981 0.005 31.715", "Ga 6.003 6.018 17.542", "As 6.003 0.005 18.961", "Ga 8.007 4.012 20.375", "As 8.010 6.016 21.792", "Ga 1.997 2.008 23.213", "As 1.998 4.012 24.631", "Ga 4.006 0.005 26.044", "As 4.009 2.009 27.460", "Ga 6.002 6.013 28.894", "As 6.002 0.005 30.313", "Ga 0.012 4.012 31.706", "Ga 6.002 2.006 17.541", "As 6.003 4.012 18.957", "Ga 8.009 0.005 20.375", "As 8.010 2.008 21.792", "Ga 1.997 6.016 23.213", "As 1.997 0.005 24.633", "Ga 4.006 4.012 26.042", "As 4.009 6.014 27.460", "Ga 6.002 2.010 28.894", "As 5.997 4.012 30.322", "Ga 0.015 0.005 31.705", "As 3.974 6.035 33.157", "Ga 6.026 1.991 34.497", "As 5.994 4.011 35.848", "Si 7.932 0.001 37.578", "Pd 1.982 4.011 38.749", "Pd 0.035 4.010 40.794", "Pd 6.007 4.010 42.699", "Pd 7.986 1.980 38.846", "Pd 6.002 2.007 40.850", "Pd 3.984 2.008 42.710", "As 3.974 1.989 33.157", "Ga 6.025 6.032 34.497", "As 6.089 0.004 35.938", "Ga 7.905 4.010 37.375", "Pd 1.988 0.004 38.772", "Pd 0.027 0.003 40.827", "Pd 6.004 0.003 42.706", "Pd 7.986 6.041 38.847", "Pd 6.002 6.014 40.851", "Pd 3.984 6.013 42.710", "As 0.028 6.016 33.120", "Ga 1.983 2.005 34.619", "As 1.996 4.010 36.028", "Ga 4.065 0.005 37.394", "Pd 6.007 4.011 38.976", "Pd 3.953 4.010 40.822", "Pd 1.985 4.010 42.717", "Pd 4.009 2.004 38.899", "Pd 1.989 2.013 40.795", "Pd 0.001 2.008 42.708", "As 0.028 2.007 33.119", "Ga 1.983 6.017 34.620", "As 1.899 0.004 36.059", "Ga 4.091 4.011 37.406", "Pd 6.001 0.004 38.949", "Pd 3.957 0.003 40.831", "Pd 1.987 0.003 42.720", "Pd 4.009 6.018 38.899", "Pd 1.989 6.008 40.795", "Pd 0.001 6.013 42.708", "Pd 8.004 4.010 44.579", "Pd 6.000 4.010 46.435", "Pd 3.999 4.010 48.310", "Pd 1.994 4.010 50.173", "Pd 8.005 4.010 52.024", "Pd 6.000 4.010 53.895", "Pd 6.001 2.008 44.566", "Pd 4.001 2.008 46.440", "Pd 1.994 2.006 48.307", "Pd 8.004 2.007 50.171", "Pd 6.001 2.006 52.024", "Pd 3.997 2.006 53.895", "Pd 8.004 0.003 44.581", "Pd 6.000 0.003 46.434", "Pd 3.999 0.003 48.309", "Pd 1.994 0.003 50.173", "Pd 8.005 0.003 52.024", "Pd 6.000 0.003 53.895", "Pd 6.001 6.012 44.566", "Pd 4.001 6.013 46.440", "Pd 1.994 6.014 48.308", "Pd 8.004 6.013 50.171", "Pd 6.001 6.013 52.024", "Pd 3.997 6.013 53.895", "Pd 3.995 4.010 44.573", "Pd 1.994 4.010 46.443", "Pd 8.003 4.010 48.309", "Pd 6.001 4.010 50.175", "Pd 3.998 4.010 52.024", "Pd 1.993 4.010 53.895", "Pd 1.992 2.008 44.585", "Pd 8.000 2.007 46.443", "Pd 6.000 2.006 48.308", "Pd 3.998 2.007 50.172", "Pd 1.994 2.006 52.024", "Pd 8.004 2.006 53.895", "Pd 3.995 0.003 44.575", "Pd 1.994 0.003 46.443", "Pd 8.003 0.003 48.310", "Pd 6.001 0.003 50.175", "Pd 3.998 0.003 52.024", "Pd 1.993 0.003 53.895", "Pd 1.992 6.013 44.585", "Pd 8.000 6.014 46.443", "Pd 6.000 6.014 48.308", "Pd 3.998 6.013 50.172", "Pd 1.994 6.013 52.024", "Pd 8.004 6.013 53.895"]}, "notes_on_the_results": {"warnings": ["In r²SCAN a site about halfway to the interior of GaAs differs from the like site there by −0.29 eV, so that reference depends on its depth or its neighbours.", "In r²SCAN the segregation energy from GaAs changes by +0.26 eV at the lower density, so the main value isn't a lone dopant's."]}, "run_times": ["r²SCAN relaxation in our DFT code, 15 runs (166 atoms): 561 to 1,629 s each on 16 vCPUs (AMD EPYC).", "search of the dopant's sites with the learned potential PET-MAD (166 atoms): 284 s on 16 vCPUs (AMD EPYC).", "r²SCAN single point in our DFT code, 8 runs (166 atoms): 336 to 1,190 s each on 32 vCPUs (AMD EPYC).", "HSE06 single point in our DFT code, 8 runs (166 atoms): 458 to 1,068 s each on 32 vCPUs (AMD EPYC).", "r²SCAN single point in our DFT code, 8 runs (166 atoms): 162 to 238 s each on 16 vCPUs (AMD EPYC).", "r²SCAN relaxation in our DFT code, 3 runs (332 atoms): 817 to 1,104 s each on 32 vCPUs (AMD EPYC).", "run in our DFT code that needed a larger machine, 3 runs (332 atoms): 347 to 1,208 s each on 32 vCPUs (AMD EPYC).", "run in our DFT code that needed a larger machine (332 atoms): 248 s on 60 vCPUs (AMD EPYC).", "r²SCAN single point in our DFT code, 3 runs (332 atoms): 554 to 1,028 s each on 60 vCPUs (AMD EPYC).", "r²SCAN band edges of a bulk crystal in our DFT code, 2 runs (2 atoms): 5 to 7 s each on 16 vCPUs (AMD EPYC).", "HSE06 band edges of a bulk crystal in our DFT code (2 atoms): 8 s on 16 vCPUs (AMD EPYC)."]}